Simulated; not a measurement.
{"step": "MoF5* + SiCl3* → MoF4* + SiCl3F*", "face": "tetragonal MoSi₂(110)", "about": "Part of a network of reactions for the thermal atomic layer deposition of MoSi2 on itself. The slab was cut from the crystal at rev-vdW-DF2's lattice (a = 3.215, c = 7.867 Å), and is 6.8 Å thick, with its lowest 50% of atoms held and Mo and Si outermost. In rev-vdW-DF2 its surface energy is 8% above that of the lowest face that was tried, (112), at chemical potentials midway between those of the film's equilibria with its two neighbouring solids. In rev-vdW-DF2's tests of this slab with Cl, CO and an adatom, a finer k-mesh than the energies' moved an energy of adsorption by up to 0.005 eV (0.2%), a wider cell (where the site was the same) by 0.007 eV (0.3%), and more held layers by 0.04 eV (2.1%), where the percentages are of those energies' mean size. The film is taken to be this form of the crystal, though it may grow in another, or be amorphous.", "method": "Plane-wave PAW DFT in our DFT code. rev-vdW-DF2 made the structures and vibrations, from starts that learned potentials proposed, and r²SCAN+rVV10, optB88-vdW and RPBE are single points on those structures. optB88-vdW is close kin to rev-vdW-DF2, so their agreement shows little, and RPBE has no dispersion, so it binds large fragments too weakly. A star marks what is adsorbed. Each fragment is alone in its cell on a clean face, where a film that grows is crowded and rough. Energies are electronic, with no zero-point energy unless they say so. The slab is Mo36Si72, with its lowest 54 atoms held, in a cell of 1.61 nm² by 25 Å, with a dipole correction. Its k-mesh is 2×2 shifted for structures and 3×3 shifted for energies, which are extrapolated from a Gaussian smearing of 0.2 eV. Each energy had a search for lower electronic states. rev-vdW-DF2's also tested for a magnet, and the other methods have spin only where it found one. Wavenumbers are with the slab held still, so by the reduced mass the stretch of a bond to one of its atoms is too low, by up to about half where that atom is much the lighter. Reactants and products are each at their lowest found, and apart, from runs that aren't among those timed here. For a metal complex that any cycle doses, a whole silane, H2, O2, O3 and N2O, that is only among the forms in which it lands from the gas. Atoms count as bonded within 1.22 times the sum of their covalent radii plus 0.1 Å, and hollows of different stacking aren't told apart.", "search": "The learned potential PET-MAD began 18 scans and 40 guesses with the bonds half made, and refined the lowest, which it also tried at 24 other places. Another learned potential climbed from 32 copies of the lowest tops. DFT tried 3 of the lowest paths, and a lower one may exist. Moves between sites and conformers are taken to be faster than the step. One calculator jumped between all these structures, which is the likely cause of any warning on its trajectory's energy.", "known_errors": ["Against 15 barriers of small molecules on Ru, Rh, Ir and NiAl, derived from measurements (three are those of functionals that match molecular beams, one of them RPBE), the mean absolute error was 0.41 eV (46% of the mean size) in rev-vdW-DF2, 0.50 (55%) in r²SCAN+rVV10, 0.35 (39%) in optB88-vdW and 0.16 (18%) in RPBE. On average rev-vdW-DF2 put the 7 from the gas 0.56 eV (77%) too low, the 5 splittings on the surface 0.29 eV (31%) too low and the 3 recombinations 0.28 eV (22%) too high. In rev-vdW-DF2, 29 differences between them of over 0.2 eV (0.87 on average) were 58% off, and 86% had the right sign. So rev-vdW-DF2 missed our pass mark (0.2 eV and 25%, with differences under 50% off and 85% right in sign). RPBE met it. Trends between faces are barely tested. No measured case had a halogen, a precursor or a large ligand, or was on Mo or a silicide.", "In all 26 whole reactions that were checked against tabulated enthalpies (of metal halides, carbonyls and RuO₄), all four methods put the way from the gaseous precursor to the film too far uphill, by a mean 1.6 to 1.9 eV a molecule (47% to 57% of the mean size). Their spread doesn't show this error, and how it's shared among the steps is unknown.", "A random 162 steps were searched again on PET-MAD alone, about three times as hard and from another seed. In rev-vdW-DF2 its top was over 0.1 eV lower (about 14% of a typical barrier) in 24, and that much higher in 11. Only 10 of the lower ones were converged saddles that lead to the products, and those were at most 0.5 eV lower.", "As a test of the program alone, VASP made r²SCAN+rVV10 single points on the same structures for 1099 steps of smaller fragments without spin. Its barriers differed from our DFT code's by a mean 0.004 eV (0.6% of their mean size), and by at most 0.03."], "outcome": "The top is a saddle that was converged on DFT's forces, with a negative curvature along its mode. DFT relaxations from its two sides gave the structures before and after it. Those could stop at 0.05 eV/Å, so either may be a shelf and no true minimum.", "top_above_the_reactants_eV": {"rev-vdW-DF2": 0.83, "r²SCAN+rVV10": 0.65, "optB88-vdW": 0.74, "RPBE": 0.67, "range": "0.18 eV, 25% of their mean size (0.18 eV without RPBE)"}, "reaction_energy_eV": {"rev-vdW-DF2": -0.99, "r²SCAN+rVV10": -1.06, "optB88-vdW": -1.02, "RPBE": -0.87, "range": "0.19 eV, 19% of their mean size (0.07 eV without RPBE)", "signs": "agree"}, "rates": {"about": "By transition-state theory, at kT/h over the highest in free energy of the top and the two sides, with no tunnelling, diffusion or count of equivalent paths. Where two fragments meet, a constant is per site, and is to be multiplied by both coverages. The adsorbate's atoms vibrate harmonically on a rigid slab, with imaginary modes and those under 50 cm⁻¹ raised to that, which understates the entropy of what is loosely bound.", "°C": [200, 300, 400], "forward": {"rev-vdW-DF2_zero_point_change_to_the_top_eV": -0.02, "rev-vdW-DF2_prefactor_over_the_top_at_300_°C_per_s": "2.1e+13", "log10_rate_constant_per_s": {"rev-vdW-DF2": [4.6, 6.2, 7.2], "r²SCAN+rVV10": [6.5, 7.7, 8.6], "optB88-vdW": [5.6, 6.9, 7.9], "RPBE": [6.3, 7.6, 8.4], "range": [1.9, 1.5, 1.4], "range_without_RPBE": [1.9, 1.5, 1.4]}}, "backward": {"rev-vdW-DF2_zero_point_change_to_the_top_eV": -0.02, "rev-vdW-DF2_prefactor_over_the_top_at_300_°C_per_s": "1.0e+13", "log10_rate_constant_per_s": {"rev-vdW-DF2": [-6.2, -2.8, -0.5], "r²SCAN+rVV10": [-5.1, -1.9, 0.4], "optB88-vdW": [-5.6, -2.4, -0.1], "RPBE": [-3.2, -0.3, 1.7], "range": [3.0, 2.5, 2.2], "range_without_RPBE": [1.1, 0.9, 0.9]}}}, "in_rev-vdW-DF2": {"apart": {"MoF5*": "Mo to 2 Mo and 2 Si; F to 1 Mo (×2)", "SiCl3*": "Cl to 1 Mo (×2); Si to 1 Mo and 1 Si", "MoF4*": "Mo to 2 Mo and 2 Si; F to 1 Mo (×2)", "SiCl3F*": "Si to 1 Si; Cl to 1 Mo (×3)"}, "along_the_path": {"before": {"eV_against_the_top_on_the_structures_mesh": -0.45, "parting_Mo1–F5_Å": 1.98, "forming_F5–Si8_Å": 4.77, "bonded": "Mo to 2 Mo and 2 Si; F to 1 Mo (×2); Cl to 1 Mo (×2); Si to 1 Si"}, "top": {"eV_against_the_top_on_the_structures_mesh": 0.0, "parting_Mo1–F5_Å": 3.02, "forming_F5–Si8_Å": 3.64, "bonded": "Mo to 2 Mo and 2 Si; F to 1 Mo (×3); Cl to 1 Mo (×2); Si to 1 Si"}, "after": {"eV_against_the_top_on_the_structures_mesh": -1.06, "parting_Mo1–F5_Å": 4.7, "forming_F5–Si8_Å": 1.67, "bonded": "Mo to 2 Mo and 2 Si; F to 1 Mo (×2); Cl to 1 Mo (×2); Si to 1 Si"}}, "at_the_top": {"bonds_to_the_slab_Å": {"Mo1–Si(s)": [2.48, 2.6], "Mo1–Mo(s)": [3.02, 3.02], "F2–Mo(s)": [2.17], "F4–Mo(s)": [2.17], "F5–Mo(s)": [2.04], "Cl7–Mo(s)": [2.69], "Si8–Si(s)": [2.33], "Cl9–Mo(s)": [2.69]}, "own_bonds_Å": {"Mo1–F2": 2.06, "Mo1–F3": 1.94, "Mo1–F4": 2.06, "Mo1–F6": 1.89, "Cl7–Si8": 2.19, "Si8–Cl9": 2.19, "Si8–Cl10": 2.05}, "bader_charge_e": -1.97, "bader_charges_e": {"Mo1": 1.76, "F2": -0.68, "F3": -0.63, "F4": -0.68, "F5": -0.69, "F6": -0.59, "Cl7": -0.68, "Si8": 1.58, "Cl9": -0.68, "Cl10": -0.69}, "work_function_eV": {"clean": 4.45, "with_it": 5.35}, "d_band_centre_of_the_bonded_atoms_when_clean_eV": -0.11, "moment_of_the_cell_μB": 0.82, "largest_move_of_a_slab_atom_Å": 0.15, "wavenumbers_cm-1": "88i 52 59 63 65 73 74 91 118 133 138 145 149 155 164 168 176 181 209 226 307 315 379 400 411 431 446 537 551 615", "structure_Å": "Mo1 0.00 0.00 2.04; F2 1.04 1.77 2.16; F3 1.64 -0.95 2.43; F4 -1.01 -1.79 2.16; F5 -2.61 1.51 1.89; F6 -0.64 0.36 3.78; Cl7 -5.88 5.48 2.59; Si8 -5.73 3.31 2.39; Cl9 -7.69 2.36 2.59; Cl10 -4.71 2.72 4.07; Si(s) 1.31 -0.76 -0.07; Si(s) -1.04 0.60 -0.13; Mo(s) -1.00 -1.98 0.00; Mo(s) 1.22 1.86 0.00; Mo(s) -3.23 1.87 -0.01; Mo(s) -5.58 5.84 -0.06; Si(s) -5.50 3.18 0.08; Mo(s) -7.85 1.92 -0.06"}}, "notes": ["Whatever has over nine atoms other than H is in a wider cell than the rest. Each energy is taken against its own cell's clean slab."], "run_times": ["a search for a fragment's poses with the learned potential PET-MAD (114 atoms): 1,493 s on 16 vCPUs (AMD EPYC).", "a search for a step's saddles with the learned potential PET-MAD (118 atoms): 2,895 s on 16 vCPUs (AMD EPYC).", "rev-vdW-DF2 search for a saddle and its ends in our DFT code, with the learned potential PET-MAD choosing the steps, 2 runs (118 atoms): 1,716 to 3,793 s each on 16 vCPUs (Intel Xeon).", "rev-vdW-DF2 relaxation of a slab in our DFT code (108 atoms): 53 s on 16 vCPUs (Intel Xeon).", "rev-vdW-DF2 single point on a slab in our DFT code, with a search for lower electronic states, 2 runs (108 atoms): 39 to 999 s each on 16 vCPUs (AMD EPYC, Intel Xeon).", "r²SCAN+rVV10 single point on a slab in our DFT code, with a search for lower electronic states (108 atoms): 594 s on 16 vCPUs (Intel Xeon).", "optB88-vdW single point on a slab in our DFT code, with a search for lower electronic states (108 atoms): 76 s on 16 vCPUs (AMD EPYC).", "RPBE single point on a slab in our DFT code, with a search for lower electronic states (108 atoms): 95 s on 16 vCPUs (Intel Xeon).", "searches for saddles and their ends with a learned potential, and not DFT (118 atoms): 22 s on one shared H100.", "rev-vdW-DF2 single point on a slab in our DFT code, with a search for lower electronic states (118 atoms): 493 s on 32 vCPUs (Intel Xeon).", "r²SCAN+rVV10 single point on a slab in our DFT code, with a search for lower electronic states (118 atoms): 283 s on 32 vCPUs (AMD EPYC).", "optB88-vdW single point on a slab in our DFT code, with a search for lower electronic states (118 atoms): 392 s on 32 vCPUs (Intel Xeon).", "RPBE single point on a slab in our DFT code, with a search for lower electronic states (118 atoms): 170 s on 32 vCPUs (AMD EPYC).", "rev-vdW-DF2 force constants of an adsorbate by finite differences in our DFT code, 2 runs (118 atoms): 1,267 to 1,806 s each on 16 vCPUs (Intel Xeon)."]}